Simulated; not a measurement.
{"formula": "Cu2SbCl6", "space_group": "C2", "property": "Bader charges", "method": {"name": "r²SCAN+U+rVV10 (U = 3 eV on Cu), with Bader's analysis of the density", "program": "our DFT code", "known_error": "In our tests on over 100 crystals, our DFT code's and VASP's mean charges of an element differed by 0.01 e in the median, and by about 0.3 e at most, in perchlorates, where our DFT code's match a calculation with all the electrons."}, "notes": ["Sites are numbered by element in the order of the structure's list, and are given only where an element's atoms differ by 0.05 e or more.", "A Bader charge is not an oxidation state: in a salt it's usually smaller, and in an alloy it also counts how the atoms share the space.", "Our own script averages the atoms' charges, and gives any maximum of the density on a bond between two like atoms of a non-metal or metalloid to those atoms.", "The values leave out spin–orbit coupling.", "The remaining notes are on the crystal's structure and ground state.", "In our tests on five chlorides and bromides, the gap in r²SCAN with a U was up to 1.5 eV too narrow.", "r²SCAN+U+rVV10 can choose the wrong magnetic order, or give one to a crystal that really has none."], "caution": "The crystal's structure or ground state is in some doubt; see the notes after the results.", "values": {"mean_charges_e": {"Cu": 0.82, "Sb": 1.68, "Cl": -0.55}, "charges_of_unlike_sites_e": {"Cl1": -0.55, "Cl2": -0.53, "Cl3": -0.6, "Cl4": -0.54, "Cl5": -0.51, "Cl6": -0.6}, "mean_basin_volumes_Å3": {"Cu": 13.9, "Sb": 19.6, "Cl": 28.9}}, "structure": {"cell": {"a": 12.167, "b": 11.275, "c": 6.555, "beta": 100.55}, "sites": [["Cu", "4c", 0.1645, 0, 0.1021], ["Cu", "4c", 0.184, 0.871, 0.5742], ["Sb", "2a", 0, 0.325, 0], ["Sb", "2b", 0, 0.5545, 0.5], ["Cl", "4c", 0.1177, 0.6993, 0.3637], ["Cl", "4c", 0.1214, 0.1752, 0.8897], ["Cl", "4c", 0.1238, 0.3376, 0.3818], ["Cl", "4c", 0.1262, 0.8554, 0.876], ["Cl", "4c", 0.1289, 0.0361, 0.4087], ["Cl", "4c", 0.1364, 0.5288, 0.8668]], "relaxed_in": "r²SCAN+U+rVV10 (U = 3 eV on Cu)", "starting_structure": "a calculated one from the Alexandria database"}, "ground_state": {"method": "r²SCAN+U+rVV10", "program": "our DFT code", "energy_above_hull_meV_per_atom": 80, "magnetic_order": "ferromagnetic", "kind_of_order_is_decided_in_this_method": false}, "notes_on_the_results": {"notes": ["The remaining notes are on the crystal's structure and ground state.", "The crystal's relaxation began in space group C2/c with 18 atoms in the primitive cell, and didn't keep that symmetry.", "The magnetic order is undecided, since the lowest states are too close to rank with confidence.", "The gap depends on the order: in r²SCAN+U+rVV10 and on the same k-points, another state, with opposed spins and no net moment, has a gap that is 0.06 eV wider."]}, "run_times": {"this_property": ["Our DFT code, r²SCAN+U+rVV10 single point with Bader charges (36 atoms, 120 k-points, spin-polarised): 12 min on 16 vCPUs (Intel Xeon)."]}}